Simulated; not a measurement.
{"material": "amorphous SiO₂/largely crystalline HfO₂ with an oxide layer of 50% Ra and 50% Zr, at 10.9×10¹⁴ cations/cm²", "family": "thinner and thicker dipole layers between amorphous silica and largely crystalline hafnia", "design": {"dopant": "Ra", "codopant": "Zr", "share": 50, "cations": 12}, "added_cations_1e14_per_cm2": {"Ra": 5.44, "Zr": 5.44}, "method": "Learned potentials made this structure. NEP89 quenched the two films, and PET-MAD relaxed them, and then, with every mass set to 25 u, melted the middle of the stack at 5000 K, held it at 3200 K for 4.5 ps, cooled it to 1400 K in 9 ps and then to 100 K, and relaxed it. r²SCAN at 500 eV (PAW, Γ point, dipole correction) then relaxed it for up to 12 steps, towards 0.12 eV/Å. Atoms tagged 0 stayed where the potentials put them, and those tagged 2 moved as one body. The undoped stacks' and crystalline oxides' values were calculated beforehand in the DFT code, with the same PAW files. A threshold shift is the vacuum step of a blank, which is the same stack with a layer of HfO₂, less this stack's. The blank's layer has as many cations as this one. What HSE06 adds to the blank is taken from a blank with eight. No cell was tested for whether bonds still join the silica to the hafnia.", "check_against_measurements": "At this dose the method failed its check. With La, Al and Y, mean shifts from the blank were 0.37 V off, where predicting no shift gives 0.29, though the three came out in the measured order. From the stack with no layer, which wasn't the check's zero, they were 0.20 V off. The measured values were interpolated or scaled from other doses, and the other elements and quantities are unchecked at this one. No measured shift was compared for Ra. No measured shift was compared for Zr.", "limits": "There is no silicon channel, gate metal or fixed charge, and the layer was put at the interface by hand. The potentials have no explicit long-range electrostatics. PET-MAD's energies favour large dipoles more than r²SCAN's do, so it probably exaggerates differences between layers. The slab's free faces can set its gap. The melt's height is fixed by an assumed volume for each oxide, which the added thickness mostly repeats.", "note": "This is one small glass. Its step scatters from glass to glass by 0.6 to 1.2 V, depending on the layer, so only the mean of many is a prediction. A state's shares are as the DFT code divides it among the atoms, and another division would give other shares.", "zero_of_the_shifts": "The blank only adds HfO₂ to HfO₂, which should shift nothing, yet its vacuum step lies 0.41 ± 0.05 V from that of the stack with no layer, for an unknown cause. So the zero of these shifts is unsure by about that much, and those from the blank were mostly more negative than the measured ones.", "threshold_shift_of_all_cells_V": {"mean": -0.946, "standard_error": 0.072, "cells": 127, "mean_from_the_stack_with_no_layer": -0.534}, "r2SCAN": {"vacuum_step_hafnia_less_silica_eV": -2.0, "slab_gap_eV": 3.284, "highest_filled_state_shares": {"O": 0.92, "Si": 0.0, "Hf": 0.02, "Ra": 0.04, "Zr": 0.02}, "lowest_empty_state_shares": {"O": 0.47, "Si": 0.0, "Hf": 0.53, "Ra": 0.0, "Zr": 0.0}, "threshold_shift_V": 0.117, "largest_force_left_eV_per_angstrom": 0.076, "dopants": {"Ra": {"effective_coordination_number": 6.34, "oxygen_bond_angstrom": 2.799, "share_of_its_oxygens_on_Si": 0.38, "share_of_its_oxygens_on_Hf": 0.68}, "Zr": {"effective_coordination_number": 4.92, "oxygen_bond_angstrom": 2.045, "share_of_its_oxygens_on_Si": 0.45, "share_of_its_oxygens_on_Hf": 0.52}}, "Si_O_Si_bridges": 39, "oxygens_on_one_Si": 18, "O_O_bonds": 0}, "structure_from_the_learned_potentials": {"cell_angstrom": [10.5, 10.5, 32.0], "elements": "O O O Si O O O Si Si Si O O O O Si O O O O O O O O O O Si Si O O O Si Si O Si O O Si O O O Si Si Si O Si O O Si O O O O O O O O Si O Si O O Si Si O Si O Si Si O Si O O O Hf O O Hf O O Hf O O O Hf O O Hf Hf Hf O O Hf Hf O O O Hf Hf O O O O O O O Hf O Hf Hf Hf O O O O O O O Hf O O Hf O O Hf O Hf O O O Hf Hf O Hf O O O O O O O O Hf Hf O O O Ra O Zr O Zr O O O Zr O O O Ra Zr Zr O Ra Ra O Ra O O Zr Ra O O O O", "tags": "100111011010110110000010100110101110001000001010011100100010110000110111221221111112122221112211212222122111121212221111221121111111212112222121111111111111111111111111111111", "positions_angstrom": [[8.845, 2.018, 10.575], [8.244, 7.063, 5.49], [1.873, 1.411, 7.309], [5.229, 0.381, 14.418], [4.677, 9.718, 15.455], [2.079, 5.934, 10.467], [1.326, 9.439, 7.578], [5.273, 7.752, 11.874], [10.055, 2.876, 9.878], [7.905, 9.722, 8.785], [7.569, 5.49, 17.596], [9.821, 8.393, 6.768], [4.697, 8.904, 10.966], [7.46, 5.128, 12.393], [4.308, 3.884, 6.698], [1.36, 0.324, 12.325], [6.117, 2.622, 10.018], [9.495, 9.501, 9.114], [7.973, 9.884, 5.574], [5.726, 4.216, 5.974], [7.394, 2.097, 5.842], [3.8, 10.243, 7.803], [5.042, 1.877, 15.109], [7.485, 3.846, 7.891], [7.337, 5.775, 9.725], [7.238, 3.66, 6.278], [0.405, 1.994, 7.058], [1.054, 3.209, 10.481], [6.444, 6.915, 15.566], [1.698, 5.361, 8.045], [7.256, 1.524, 10.62], [2.68, 9.256, 8.426], [3.687, 3.802, 10.797], [6.152, 2.711, 15.954], [5.194, 6.179, 11.308], [7.784, 0.582, 7.904], [1.443, 4.853, 6.514], [3.001, 4.612, 6.004], [5.912, 4.334, 15.797], [8.394, 4.509, 5.5], [8.338, 4.94, 8.749], [3.43, 1.327, 7.698], [1.965, 6.646, 8.984], [0.536, 7.417, 9.041], [8.717, 4.879, 13.421], [4.382, 4.26, 8.302], [9.436, 4.363, 9.758], [0.031, 8.687, 8.17], [7.431, 8.528, 7.746], [2.286, 9.783, 9.873], [6.99, 7.656, 11.682], [9.809, 6.005, 13.101], [0.649, 3.451, 6.421], [0.347, 5.81, 5.711], [7.191, 10.421, 10.117], [4.195, 2.248, 6.611], [9.213, 5.822, 6.026], [9.158, 5.789, 7.653], [7.053, 5.509, 16.049], [9.852, 1.128, 6.178], [4.274, 0.262, 13.148], [0.595, 9.964, 13.426], [8.248, 0.815, 6.35], [3.086, 7.684, 8.365], [8.273, 8.459, 6.331], [10.147, 2.132, 8.453], [2.158, 4.304, 11.057], [4.615, 3.214, 9.591], [3.798, 1.894, 9.17], [6.827, 6.055, 11.223], [7.023, 1.514, 12.213], [2.538, 8.27, 12.454], [9.28, 1.032, 24.235], [5.357, 9.869, 24.936], [10.218, 4.608, 20.211], [4.083, 2.726, 26.133], [5.556, 6.189, 24.623], [10.092, 10.328, 19.606], [10.009, 5.742, 22.542], [2.523, 4.045, 22.642], [2.636, 9.516, 22.294], [1.902, 9.156, 18.824], [6.826, 0.112, 14.362], [2.976, 7.752, 25.879], [2.314, 4.117, 20.649], [1.188, 4.402, 24.44], [5.45, 2.656, 24.593], [7.91, 0.989, 25.771], [0.519, 6.398, 24.423], [1.809, 4.716, 12.555], [2.031, 6.03, 22.656], [3.19, 8.337, 14.485], [2.736, 4.405, 25.742], [3.537, 9.707, 26.328], [9.056, 3.749, 23.917], [9.616, 7.904, 23.79], [0.118, 2.6, 24.7], [3.762, 0.681, 22.045], [6.156, 8.138, 25.424], [7.005, 5.977, 26.12], [3.942, 4.309, 24.097], [6.471, 4.375, 24.216], [7.661, 5.589, 21.126], [8.87, 9.51, 25.733], [1.282, 8.347, 24.97], [6.524, 6.696, 19.348], [5.011, 6.064, 22.524], [1.103, 9.462, 20.724], [8.988, 4.03, 21.845], [8.131, 7.611, 25.294], [7.331, 7.035, 23.519], [9.279, 2.659, 26.252], [7.177, 3.086, 21.834], [1.605, 2.735, 26.305], [1.707, 6.161, 26.184], [1.26, 0.743, 24.764], [4.942, 6.643, 18.007], [8.713, 7.216, 21.953], [5.077, 0.747, 20.592], [3.34, 7.763, 16.47], [10.368, 9.839, 24.171], [4.01, 7.779, 24.221], [10.267, 9.895, 22.251], [5.716, 4.38, 21.626], [6.294, 0.046, 26.51], [5.385, 8.2, 16.725], [5.168, 9.613, 22.724], [1.054, 2.716, 22.664], [2.541, 7.662, 20.753], [4.057, 7.934, 22.128], [3.345, 7.792, 18.87], [5.026, 7.713, 20.324], [8.042, 4.303, 25.618], [4.329, 2.839, 22.232], [6.573, 0.928, 24.206], [2.118, 0.921, 20.765], [10.412, 7.654, 20.705], [6.804, 2.742, 26.101], [9.435, 6.035, 25.63], [3.96, 0.93, 24.257], [4.161, 6.017, 26.142], [8.583, 9.352, 18.67], [2.836, 1.126, 25.904], [7.842, 8.154, 20.351], [0.006, 8.516, 12.968], [7.675, 2.412, 15.522], [8.109, 8.373, 13.928], [5.547, 4.778, 19.762], [8.277, 1.598, 13.74], [9.761, 0.28, 13.986], [5.158, 0.774, 18.624], [0.675, 2.641, 18.38], [4.927, 7.855, 13.452], [7.02, 8.138, 17.939], [1.12, 6.024, 20.673], [3.502, 1.654, 18.172], [5.977, 2.418, 17.524], [1.657, 9.692, 14.676], [8.546, 3.015, 18.301], [3.101, 10.037, 11.62], [1.196, 6.671, 12.661], [9.614, 8.927, 17.068], [3.647, 4.191, 17.851], [1.448, 0.43, 17.073], [1.948, 6.221, 18.73], [7.675, 0.444, 21.638], [8.313, 5.226, 15.015], [1.895, 6.761, 14.498], [0.907, 2.517, 20.298], [0.279, 6.734, 16.7], [7.354, 0.401, 18.726], [9.151, 3.353, 13.345], [9.486, 2.308, 20.909], [4.6, 9.408, 18.2]]}, "structure_after_r2SCAN": {"cell_angstrom": [10.5, 10.5, 32.0], "elements": "O O O Si O O O Si Si Si O O O O Si O O O O O O O O O O Si Si O O O Si Si O Si O O Si O O O Si Si Si O Si O O Si O O O O O O O O Si O Si O O Si Si O Si O Si Si O Si O O O Hf O O Hf O O Hf O O O Hf O O Hf Hf Hf O O Hf Hf O O O Hf Hf O O O O O O O Hf O Hf Hf Hf O O O O O O O Hf O O Hf O O Hf O Hf O O O Hf Hf O Hf O O O O O O O O Hf Hf O O O Ra O Zr O Zr O O O Zr O O O Ra Zr Zr O Ra Ra O Ra O O Zr Ra O O O O", "tags": "100111011010110110000010100110101110001000001010011100100010110000110111221221111112122221112211212222122111121212221111221121111111212112222121111111111111111111111111111111", "positions_angstrom": [[8.828, 2.017, 10.574], [8.244, 7.063, 5.49], [1.873, 1.411, 7.309], [5.168, -0.012, 14.642], [4.819, 9.348, 15.774], [2.076, 5.888, 10.44], [1.326, 9.439, 7.578], [5.333, 7.568, 12.077], [10.047, 2.858, 9.881], [7.905, 9.722, 8.785], [7.384, 5.044, 17.86], [9.821, 8.393, 6.768], [4.728, 8.763, 11.225], [7.559, 4.942, 12.458], [4.308, 3.884, 6.698], [1.306, 0.064, 12.512], [6.111, 2.615, 10.042], [9.495, 9.501, 9.114], [7.973, 9.884, 5.574], [5.726, 4.216, 5.974], [7.394, 2.097, 5.842], [3.8, 10.243, 7.803], [4.971, 1.49, 15.272], [7.485, 3.846, 7.891], [7.402, 5.756, 9.811], [7.238, 3.66, 6.278], [0.405, 1.994, 7.058], [1.056, 3.164, 10.46], [6.213, 6.486, 15.878], [1.698, 5.361, 8.045], [7.25, 1.507, 10.657], [2.68, 9.256, 8.426], [3.682, 3.783, 10.798], [6.043, 2.285, 16.197], [5.279, 6.034, 11.408], [7.784, 0.582, 7.904], [1.443, 4.853, 6.514], [3.001, 4.612, 6.004], [5.765, 3.897, 16.066], [8.394, 4.509, 5.5], [8.338, 4.94, 8.749], [3.43, 1.327, 7.698], [1.965, 6.646, 8.984], [0.536, 7.417, 9.041], [8.652, 4.634, 13.657], [4.382, 4.26, 8.302], [9.467, 4.35, 9.72], [0.031, 8.687, 8.17], [7.431, 8.528, 7.746], [2.347, 9.722, 9.914], [7.048, 7.499, 11.939], [9.802, 5.743, 13.523], [0.649, 3.451, 6.421], [0.347, 5.81, 5.711], [7.18, 10.414, 10.105], [4.195, 2.248, 6.611], [9.213, 5.822, 6.026], [9.158, 5.789, 7.653], [6.879, 5.09, 16.307], [9.852, 1.128, 6.178], [3.989, -0.287, 13.583], [0.49, 9.722, 13.607], [8.248, 0.815, 6.35], [3.086, 7.684, 8.365], [8.273, 8.459, 6.331], [10.147, 2.132, 8.453], [2.148, 4.278, 11.03], [4.616, 3.205, 9.6], [3.798, 1.894, 9.17], [6.916, 5.94, 11.35], [6.996, 1.464, 12.241], [2.477, 8.06, 12.556], [9.132, 0.594, 24.634], [5.209, 9.431, 25.334], [10.108, 4.164, 20.664], [3.935, 2.288, 26.532], [5.408, 5.751, 25.022], [9.91, 9.766, 19.985], [9.793, 5.257, 23.034], [2.372, 3.618, 23.022], [2.58, 9.076, 22.608], [1.746, 8.667, 19.235], [6.716, -0.195, 14.266], [2.828, 7.314, 26.278], [2.217, 3.691, 21.031], [1.04, 3.964, 24.839], [5.302, 2.218, 24.992], [7.762, 0.551, 26.17], [0.371, 5.96, 24.822], [1.769, 4.61, 12.534], [1.845, 5.566, 23.062], [3.169, 8.178, 14.607], [2.588, 3.967, 26.141], [3.389, 9.268, 26.727], [8.888, 3.279, 24.346], [9.458, 7.477, 24.18], [-0.03, 2.162, 25.098], [3.658, 0.269, 22.369], [6.007, 7.699, 25.823], [6.857, 5.539, 26.519], [3.794, 3.871, 24.496], [6.322, 3.937, 24.615], [7.524, 5.07, 21.597], [8.722, 9.072, 26.132], [1.134, 7.909, 25.369], [6.394, 6.215, 19.608], [4.871, 5.599, 22.92], [0.948, 9.022, 21.102], [8.869, 3.516, 22.268], [7.983, 7.173, 25.693], [7.174, 6.611, 23.923], [9.131, 2.221, 26.651], [7.044, 2.591, 22.281], [1.457, 2.297, 26.704], [1.558, 5.722, 26.583], [1.112, 0.305, 25.163], [4.709, 6.201, 18.344], [8.58, 6.702, 22.341], [4.95, 0.305, 20.915], [3.167, 7.49, 16.598], [10.219, 9.401, 24.57], [3.862, 7.341, 24.62], [10.166, 9.502, 22.667], [5.648, 3.942, 21.994], [6.146, -0.392, 26.909], [5.161, 7.742, 17.029], [5.093, 9.173, 23.13], [0.819, 2.364, 23.039], [2.49, 7.156, 21.173], [4.01, 7.513, 22.508], [3.232, 7.357, 19.316], [4.968, 7.247, 20.703], [7.894, 3.865, 26.017], [4.198, 2.404, 22.63], [6.425, 0.49, 24.605], [1.969, 0.532, 21.182], [10.351, 7.189, 21.264], [6.656, 2.304, 26.5], [9.287, 5.597, 26.029], [3.812, 0.492, 24.656], [4.013, 5.579, 26.541], [8.416, 8.868, 18.946], [2.687, 0.687, 26.302], [7.816, 7.539, 20.594], [-0.104, 8.293, 13.094], [7.566, 1.986, 15.742], [8.084, 8.027, 14.433], [5.472, 4.31, 20.12], [8.151, 1.329, 13.866], [9.664, 0.054, 14.144], [5.032, 0.289, 18.921], [0.531, 2.177, 18.743], [4.901, 7.567, 13.633], [6.814, 7.705, 18.256], [1.047, 5.577, 20.986], [3.372, 1.137, 18.527], [5.825, 1.921, 17.748], [1.499, 9.39, 14.887], [8.364, 2.528, 18.638], [3.024, 9.793, 11.752], [1.088, 6.513, 12.817], [9.421, 8.549, 17.304], [3.517, 3.694, 18.245], [1.257, -0.049, 17.431], [1.829, 5.802, 19.082], [7.583, -0.033, 21.967], [8.099, 4.931, 15.209], [1.906, 6.568, 14.555], [0.754, 2.117, 20.643], [0.503, 6.528, 16.786], [7.24, -0.047, 19.047], [9.057, 3.095, 13.59], [9.339, 1.845, 21.229], [4.424, 8.932, 18.558]]}, "run_times": ["melt and quench of 2 cells with the learned potential PET-MAD, 64 runs (174 atoms): 2,303 to 6,166 s each on 4 vCPUs (AMD EPYC, Intel Xeon).", "r²SCAN relaxation, 127 runs (174 atoms): 258 to 2,136 s each on 16 vCPUs (AMD EPYC, Intel Xeon).", "HSE06 single point, 4 runs (174 atoms): 678 to 1,135 s each on 16 vCPUs (AMD EPYC)."]}